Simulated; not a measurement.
{"formula": "CaCu8Zn3", "space_group": "P3m1", "property": "orbital make-up of the electronic states", "method": {"name": "r²SCAN, with Löwdin's projections of the states", "program": "our DFT code", "known_error": "In our tests on 61 crystals, our DFT code and VASP agreed within 0.05 eV on a centre and 1 point on a share nine times in ten, but another choice of orbitals often changes a share by 10 to 60% of itself, and typically moves a centre by 0.1 eV, or by 0.3 for an early metal's d and 0.7 for a metal's p."}, "notes": ["Our DFT code projects the states on free atoms' orbitals, made orthogonal by Löwdin's method, and our own script averages over energy, so counts and shares are approximate.", "A shell's centre is the mean energy of the middle 80% of its filled states, over all its element's atoms, and its marks are the means around their 10% and 90% points. Its count includes its share of the bonds, so a formally empty shell has one too.", "In our tests against measurement (in arXiv:1505.05245 and arXiv:2007.11150), r²SCAN put the d states of Zn and Cd 1.6 to 3.2 eV too high.", "Energies are from the Fermi level, and states are counted down to −12 eV, or −17 for Zn 3d. A shell may have gaps between its marks, so its centre is a mean and needn't be a level. Weight in a distant band can pull a mark far out, and the centre too.", "Densities of states are of both spins, and are converged to about 5%, except beside narrow peaks and in dips. Those at the Fermi level are averaged over about 0.1 eV, so beside a steep edge they take in its tail.", "The empty d shell of Ca is projected on for the shares, and not for the counts.", "The d shell of Ca is wide enough to take in part of the neighbours' states, so its weight at the Fermi level can be too high."], "caution": "Some of these results are doubtful; see the notes after them.", "structure": {"cell": {"a": 4.867, "c": 8.047}, "sites": [["Ca", "1a", 0, 0, 0], ["Cu", "1b", "1/3", "2/3", 0.064], ["Cu", "1b", "1/3", "2/3", 0.5658], ["Cu", "3d", 0.1655, 0.8345, 0.3222], ["Cu", "3d", 0.503, 0.497, 0.802], ["Zn", "1a", 0, 0, 0.6041], ["Zn", "1c", "2/3", "1/3", 0.1776], ["Zn", "1c", "2/3", "1/3", 0.5134]], "relaxed_in": "r²SCAN", "starting_structure": "a calculated one from the Alexandria database"}, "values": {"filled_shells": {"Cu 3d": {"electrons_per_atom": 9.8, "centre_eV": -3.17, "lower_mark_eV": -4.4, "upper_mark_eV": -2.0}, "Zn 3d": {"electrons_per_atom": 10.0, "centre_eV": -7.47, "lower_mark_eV": -7.8, "upper_mark_eV": -7.1}}, "states_at_the_fermi_level_per_eV_per_atom": 0.32, "mean_states_per_eV_per_atom_in_ranges_from_the_fermi_level": {"−1.5 to 0 eV": 0.36, "−0.3 to 0 eV": 0.32, "0 to 0.3 eV": 0.28, "0 to 1.5 eV": 0.28}, "shares_at_the_fermi_level_percent": {"Cu 3d": 17, "Ca 3d": 9, "the rest": 73}, "states_at_the_fermi_level_per_eV_per_atom_of_its_element": {"Ca 3d": 0.34, "Cu 3d": 0.082, "Zn 3d": 0.006}}, "ground_state": {"method": "r²SCAN", "program": "our DFT code", "energy_above_hull_meV_per_atom": 107, "magnetic_order": "none"}, "notes_on_the_results": {"notes": ["Within 1.5 eV of the Fermi level the density of states, per eV and atom and averaged over about 0.1 eV, is highest (0.51) at the lower end of that range. Within 1.5 eV of the Fermi level it is lowest (0.19) at +1.05 eV.", "The rest of the states lies in shells that aren't named, such as most elements' outer s, or in no orbital, as between the atoms. At the Fermi level it is so large that the named shells are a poor description. Most metals' empty p shells aren't projected on, so their neighbours' counts and shares take in part of that weight."]}, "run_times": {"this_property": ["Our DFT code, r²SCAN single point with density of states, 2 runs (12 atoms, 405 k-points, 2,048-point k-mesh for the density of states): 33 to 76 s each on 16 vCPUs.", "Of these, the runs added for the analysis of the shells (methods run: r²SCAN) used 8.8 vCPU-minutes.", "Of these, the runs added for the analysis of the Fermi level (methods run: r²SCAN) used 20 vCPU-minutes.", "A calculation may also rest on runs that weren't added for it."]}}